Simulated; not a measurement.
{"formula": "Ca2MnZrO6", "space_group": "P2_1/c", "property": "a calculation that gave no result", "of": {"calculation": "magnetocrystalline anisotropy", "settings": {"functional": "r2SCAN", "self-consistent": false}}, "method": {"name": "magnetocrystalline anisotropy, for the crystal as relaxed in r²SCAN+U (U = 1.7 eV on Mn)", "program": "dft"}, "notes": ["The remaining notes are on the crystal's structure and ground state.", "In our tests on oxides, the gap in r²SCAN with a U missed measured ones by 0.5 eV on average, and was about as often too wide as too narrow.", "r²SCAN+U can choose the wrong magnetic order, or give one to a crystal that really has none."], "caution": "The crystal's structure or ground state is in some doubt; see the notes after the results.", "structure": {"cell": {"a": 5.425, "b": 5.532, "c": 9.414, "beta": 124.82}, "sites": [["Ca", "4e", 0.2381, 0.0454, 0.749], ["Mn", "2a", 0, 0, 0], ["Zr", "2d", 0.5, 0, 0.5], ["O", "4e", 0.1495, 0.2181, 0.4552], ["O", "4e", 0.2372, 0.6978, 0.4557], ["O", "4e", 0.3231, 0.0241, 0.2384]], "relaxed_in": "r²SCAN+U (U = 1.7 eV on Mn)", "starting_structure": "a calculated one from the Alexandria database"}, "ground_state": {"method": "r²SCAN+U", "program": "dft", "energy_above_hull_meV_per_atom": 3, "magnetic_order": "antiferromagnetic"}, "notes_on_the_results": {"notes": ["The anisotropy is not settled, since second variation comes out unstable, and self-consistent runs alone aren't made for an order of so low a symmetry. The finest k-mesh has 54 points, with a smearing of 0.05 eV. An unstable response may be the method's fault, or the calculated collinear order may be no minimum.", "The remaining notes are on the crystal's structure and ground state.", "In rougher runs, whose k-points may differ, another magnetic order has nearly the lowest one's energy, and a gap in r²SCAN+U that is about 0.3 eV wider."]}, "run_times": {"this_calculation": ["r²SCAN single point with force-theorem magnetic anisotropy, stopped by an error, 3 runs (20 atoms, 54 k-points, spin-polarised): 37 to 81 s each on 16 vCPUs (AMD EPYC), summing to 2.8 min.", "r²SCAN single point (20 atoms, 54 k-points, spin-polarised): 19 s on 16 vCPUs (AMD EPYC).", "pymatgen, Ewald sums of magnetic dipoles: 1 s on 4 vCPUs (AMD EPYC).", "Together these used 50 vCPU-minutes."]}}